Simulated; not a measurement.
{"series": "Loss of C2H4 from Ti(C2H4)Z4 as a neutral molecule, in the gas", "what_changes": "the ligand Z, which stays", "about": "These values are gathered from the members' own records, and the series may have further members that aren't given here. A pair of members is compared in the methods that have both. The methods disagree on it if two put it in opposite orders, each by more than any stated margin, and it's otherwise too close to tell if one is within that margin. Signs are counted likewise. A percentage is null where the mean size is within the margin. Agreement between methods doesn't show that they're right.", "quantities": [{"quantity": "the reaction's enthalpy at 298 K, in kJ/mol", "methods_and_checks": ["Single points, in Gaussian bases, on PBE0-D3(BJ) structures, with shared vibrational and spin–orbit terms. CCSD(T) is in a triple-zeta basis, with MP2's correction to quadruple zeta. A member may never have been made. The check that follows covers only the members that are marked as within it. On 25 measured binding enthalpies of neutral ligands (mostly CO on transition metals, and amines and ethers on group 13), ωB97M-V is off by a mean of 13 kJ/mol (12%), and misses the marks that were set beforehand."], "members": [{"member": "TiF4(C2H4) (Z = F)", "note": "In the lowest form found, C2H4 is only loosely held, over 1.3 times the sum of the covalent radii from the centre.", "ωB97M-V": 13.8, "PBE0-D3(BJ)": 13.1, "r²SCAN-D4": 15.1, "ωB97M(2)": 13.3, "CCSD(T)": 15.0}, {"member": "TiCl4(C2H4) (Z = Cl)", "note": "In the lowest form found, C2H4 is only loosely held, over 1.3 times the sum of the covalent radii from the centre.", "ωB97M-V": 6.2, "PBE0-D3(BJ)": 7.2, "r²SCAN-D4": 5.3, "ωB97M(2)": 5.2, "CCSD(T)": 6.2}, {"member": "Ti(NMe2)4(C2H4) (Z = NMe2, dimethylamido)", "note": "In the lowest form found, C2H4 is only loosely held, over 1.3 times the sum of the covalent radii from the centre.", "ωB97M-V": 11.4, "PBE0-D3(BJ)": 12.1, "r²SCAN-D4": 10.3, "ωB97M(2)": 10.6, "CCSD(T)": 12.4}, {"member": "Ti(OMe)4(C2H4) (Z = OMe, methoxo)", "note": "In the lowest form found, C2H4 is only loosely held, over 1.3 times the sum of the covalent radii from the centre.", "ωB97M-V": 9.3, "PBE0-D3(BJ)": 10.6, "r²SCAN-D4": 8.9, "ωB97M(2)": 9.1, "CCSD(T)": 11.5}], "agreement": {"margin": 4.0, "all methods": {"on_each_member's_sign": {"agree": 4, "disagree": 0}, "on_each_pair's_order": {"agree": 2, "disagree": 0, "too_close_to_tell": 4}}, "PBE0-D3(BJ) against ωB97M-V": {"on_each_member's_sign": {"agree": 4, "disagree": 0}, "on_each_pair's_order": {"agree": 2, "disagree": 0, "too_close_to_tell": 4}, "mean_difference": 0.575, "mean_absolute_difference_as_percent_of_the_mean_size": 9.1, "mean_absolute_difference_in_changes_between_members_as_percent_of_their_mean_size": 25.3}, "r²SCAN-D4 against ωB97M-V": {"on_each_member's_sign": {"agree": 4, "disagree": 0}, "on_each_pair's_order": {"agree": 3, "disagree": 0, "too_close_to_tell": 3}, "mean_difference": -0.275, "mean_absolute_difference_as_percent_of_the_mean_size": 9.1, "mean_absolute_difference_in_changes_between_members_as_percent_of_their_mean_size": 30.9}, "ωB97M(2) against ωB97M-V": {"on_each_member's_sign": {"agree": 4, "disagree": 0}, "on_each_pair's_order": {"agree": 3, "disagree": 0, "too_close_to_tell": 3}, "mean_difference": -0.625, "mean_absolute_difference_as_percent_of_the_mean_size": 6.1, "mean_absolute_difference_in_changes_between_members_as_percent_of_their_mean_size": 10.8}, "CCSD(T) against ωB97M-V": {"on_each_member's_sign": {"agree": 4, "disagree": 0}, "on_each_pair's_order": {"agree": 2, "disagree": 0, "too_close_to_tell": 4}, "mean_difference": 1.1, "mean_absolute_difference_as_percent_of_the_mean_size": 10.8, "mean_absolute_difference_in_changes_between_members_as_percent_of_their_mean_size": 27.3}}}]}